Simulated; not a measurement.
{"formula": "RbPb2P5O15", "space_group": "Pc", "property": "refractive index and optical absorption", "method": {"name": "r²SCAN with spin–orbit coupling, by independent particles, with the shift that would give HSE06's gap without the coupling, and without excitons, local fields or phonons", "program": "dft", "known_error": "In our tests it missed 15 measured gaps of compounds of Tl, Pb or Bi by 0.4 eV on average, mostly too low, and eight refractive indices were 4% too high."}, "notes": ["Each transition is smeared by 0.1 eV, which limits how well an onset is placed.", "The remaining notes are on the crystal's structure and ground state.", "The gap in r²SCAN is typically 20 to 30% too narrow, by our tests.", "With spin–orbit coupling a gap in r²SCAN is usually too narrow, so it needn't be nearer the real one than the gap without."], "caution": "The crystal's structure or ground state is in some doubt; see the notes after the results.", "values": {"refractive_index_at_long_wavelengths": 1.72, "electronic_permittivity": 2.95, "refractive_index_at_589_nm": 1.74, "refractive_index_at_589_nm_by_polarisation": {"along a": 1.73, "along b": 1.75, "perpendicular to the ab plane": 1.75}, "birefringence_at_long_wavelengths": 0.012, "birefringence_at_589_nm": 0.013, "abbe_number": 44, "onset_of_direct_absorption_at_1_per_μm_eV": 5.46, "onset_above_band_gap_eV": 0.16, "onset_of_direct_absorption_at_10_per_μm_eV": 5.66, "direct_absorption_at_589_nm_per_μm": 0, "efficiency_of_an_ideal_solar_cell_0.5_μm_thick_by_direct_absorption_percent": 0.0}, "structure": {"cell": {"a": 8.582, "b": 7.149, "c": 13.67, "beta": 128.18}, "sites": [["Rb", "2a", 0.0072, 0.1396, 0.0059], ["Pb", "2a", 0.19, 0.3326, 0.3681], ["Pb", "2a", 0.596, 0.3517, 0.2851], ["P", "2a", 0.1044, 0.3957, 0.6029], ["P", "2a", 0.4061, 0.1401, 0.992], ["P", "2a", 0.4298, 0.1516, 0.7887], ["P", "2a", 0.7675, 0.3607, 0.6168], ["P", "2a", 0.8166, 0.0358, 0.1959], ["O", "2a", 0.019, 0.4328, 0.471], ["O", "2a", 0.2079, 0.447, 0.1945], ["O", "2a", 0.2461, 0.2182, 0.6496], ["O", "2a", 0.2977, 0.0329, 0.4786], ["O", "2a", 0.3413, 0.2106, 0.861], ["O", "2a", 0.3895, 0.3014, 0.0551], ["O", "2a", 0.4377, 0.0562, 0.2841], ["O", "2a", 0.5741, 0.3542, 0.4893], ["O", "2a", 0.6041, 0.2705, 0.834], ["O", "2a", 0.6338, 0.0929, 0.0575], ["O", "2a", 0.799, 0.1116, 0.2904], ["O", "2a", 0.7918, 0.1849, 0.6985], ["O", "2a", 0.8268, 0.4724, 0.1976], ["O", "2a", 0.9338, 0.3067, 0.6021], ["O", "2a", 0.9984, 0.0843, 0.2099]], "relaxed_in": "r²SCAN", "starting_structure": "a measured one from the Crystallography Open Database"}, "ground_state": {"method": "r²SCAN", "program": "dft", "energy_above_hull_meV_per_atom": 10, "magnetic_order": "none"}, "notes_on_the_results": {"notes": ["Every transition is moved up by 0.91 eV, which without the coupling would make the least direct gap 5.78 eV, as in HSE06. The coupling narrows r²SCAN's least direct gap by 0.48 eV, to 4.39 eV, which the shift makes 5.30 eV. It narrows r²SCAN's band gap by 0.48 eV, and the same change turns the 5.78 eV in HSE06 into 5.30 eV.", "The polarisations' onsets lie close together: their spread, from where one reaches 1 per μm to where all do, is 0.04 eV.", "Up to 12 eV, the mean ε₂, smoothed by 0.1 eV, has peaks of 1.9 at 6.0 eV, 2.3 at 8.3 eV and 2.7 at 11.1 eV.", "Without the coupling, by the same functional and shift, absorption would reach 1 per μm at 6.04 eV, which is 0.26 eV above its band gap of 5.78 eV; the spread between polarisations would be 0.29 eV; the index at 589 nm would be 1.73; the Abbe number would be 50.1; a film's efficiency would be 0.0%.", "The remaining notes are on the crystal's structure and ground state.", "The ground state's band edges weren't searched for again with spin–orbit coupling, so its gap with that may be too wide."]}, "run_times": {"this_property": ["r²SCAN single point (46 atoms, 18 k-points): 11 s on 16 vCPUs (AMD EPYC).", "HSE06 single point with band energies (46 atoms, 12 k-points, bands at 6 k-points): 52 s on 32 vCPUs (AMD EPYC).", "r²SCAN+SOC single point with band energies (46 atoms, 18 k-points, with a search for the band edges over many further k-points): 60 s on 16 vCPUs (AMD EPYC).", "r²SCAN+SOC single point with independent-particle optics (46 atoms, 24 k-points, 192-point k-mesh for the optics, 584 bands): 15 min on 16 vCPUs (AMD EPYC).", "r²SCAN single point with independent-particle optics, 2 runs (46 atoms, 24 k-points, 292 bands): 67 s (12-point k-mesh for the optics, k·p interpolation between the k-points) and 5.2 min (192-point k-mesh for the optics) on 16 vCPUs (AMD EPYC).", "Together these used 6.5 vCPU-hours."]}}